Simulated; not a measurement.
{"formula": "AuInSn", "space_group": "F-43m", "property": "Mössbauer parameters", "of": {"nucleus": "197Au"}, "method": {"name": "r²SCAN", "program": "dft", "known_error": "In our tests on ten salts, and no alloy, its splittings missed the measured ones by 0.4 mm/s on average, and by as much where they were small."}, "notes": ["The parameters are for atoms at rest. They are calculated with harder PAW data than usual. Velocities are for the γ ray of 77.3 keV.", "The line was fitted to shifts from −1.47 to +2.45 mm/s, so one outside that range may be further off.", "The values leave out spin–orbit coupling.", "The remaining notes are on the crystal's structure and ground state.", "r²SCAN puts grey tin, the reference for Sn, about 0.1 eV per atom too far below white tin, the metal (against the real difference in Mehl et al., arXiv:2010.07168). So a metal's formation energy can be about 0.1 eV too high for each Sn atom, as our fit to measured intermetallics also finds, with a wide scatter. That changes its energy above the hull only where elemental Sn is a competing phase."], "values": {"sites": {"Au": {"isomer_shift_mm_per_s": null, "quadrupole_splitting_mm_per_s": 0}}}, "structure": {"cell": {"a": 6.639}, "sites": [["Au", "4a", 0, 0, 0], ["In", "4c", 0.25, 0.25, 0.25], ["Sn", "4d", 0.75, 0.75, 0.75]], "relaxed_in": "r²SCAN", "starting_structure": "a calculated one from the Alexandria database"}, "ground_state": {"method": "r²SCAN", "program": "dft", "energy_above_hull_meV_per_atom": 14, "magnetic_order": "none"}, "notes_on_the_results": {"notes": ["At Au the isomer shift comes out as +3.05 mm/s.", "By Löwdin's projections, Au's d orbitals hold 9.59 electrons. These counts move charge from anions to cations, so they compare only between sites with like neighbours, and to about 0.03 electron.", "The isomer shift is against a source in Pt, from the density at the nucleus by a straight line that is fitted to the measured shifts of 12 sites. It misses those by nearly a fifth of their range, so the shift isn't given as a value."]}, "run_times": {"this_property": ["r²SCAN single point with electric field gradients, 2 runs (3 atoms, 800 eV cutoff): 24 s (5,488 k-points) and 61 s (24×24×24 k-mesh) on 4 vCPUs (AMD EPYC).", "r²SCAN single point (3 atoms, 14×14×14 k-mesh): 9 s on 4 vCPUs (AMD EPYC).", "Together these used 6.3 vCPU-minutes."]}}